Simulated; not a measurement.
{"reaction": "SnCl3(NiPr2) → SnCl3 + NiPr2", "what": "Loss of NiPr2 from trichloro(diisopropylamido)tin as a radical, in the gas", "ligands": {"NiPr2": "diisopropylamido"}, "about": "Each species is calculated as one uncharged molecule in vacuum, in its lowest form found, whatever its form in a real solid, liquid or vapour. Molecules are chosen to fill series, and some have never been made.", "series": ["Loss of NiPr2 from MCl3(NiPr2) as a radical, in the gas", "Loss of X from SnCl3X as a radical, in the gas", "Loss of NiPr2 from Sn(NiPr2)Z3 as a radical, in the gas"], "method": {"program": "The DFT code, in Gaussian basis sets, with all electrons and scalar relativity (X2C).", "structures": "Shapes, conformers and spins were searched with the learned potential OrbMol-v2. The lowest few of each spin were then relaxed in PBE0-D3(BJ), which also gave the harmonic vibrations. That used x2c-TZVPPall on C and H, and the energies' basis on other atoms.", "energies": "Single points on those structures, each with a search for lower electronic states, in x2c-TZVPPall (quadruple zeta from K on) with added diffuse functions, and with no counterpoise correction. Open shells are unrestricted, and so is a singlet where that lowers it. Each species has the spin that is lowest in ωB97M-V, which is the main method. ωB97M(2) is a double hybrid.", "CCSD(T)": "On restricted Hartree–Fock orbitals, in x2c-TZVPPall, plus MP2's change on going to x2c-QZVPPall with added diffuse functions. Hf to Hg instead have cc-pwCVTZ-PP and cc-pwCVQZ-PP, with core potentials. The valence is correlated, with any shells just under it, and the rest is frozen. It isn't extrapolated to a complete basis.", "thermal_terms": "An ideal gas at 1 bar, of rigid rotors with PBE0-D3(BJ)'s unscaled harmonic vibrations. The entropy of modes under about 100 cm⁻¹ is damped by Grimme's formula. Only one conformer counts, so entropies and free energies of floppy molecules are rough. All the methods share these terms, and the spin–orbit shift.", "charges_and_bond_orders": "Intrinsic charges and spin populations come from the DFT code's own form of intrinsic atomic orbitals, and bond orders are Wiberg–Mayer indices in similar orbitals.", "spin_orbit_coupling": "Its shift is that of self-consistent two-component PBE0, in a triple-zeta basis with spin–orbit core potentials on heavy atoms. A light degenerate radical has its first-order lowering instead, and a free F, Cl or Br atom has its hydride's shift plus that lowering (an atom's from the DFT code's built-in PBE atom)."}, "check_against_measurements": "This reaction counts as unchecked, as the check had too few cases like it. On 36 measured main-group bond enthalpies (nearly all to H, halogens or alkyls, and none of them to Ga or In), ωB97M-V is off by a mean of 10 kJ/mol (3.1%), and passes the marks that were set beforehand.", "check_of_the_search": "Of 139 random reactions that were searched again, with 2.5 times the effort and other random starts, 0 of 263 species and 2 of 32 saddles came out over 4 kJ/mol lower. The largest fall in a barrier was 41 kJ/mol (13%). The reaction enthalpies moved by a mean of 0.1 kJ/mol (0.04%). That leaves out 1 whose repeat hadn't ended.", "products_less_reactants": {"enthalpy_at_298_K_kJ_per_mol": {"ωB97M-V": 247.1, "PBE0-D3(BJ)": 230.7, "r²SCAN-D4": 213.1, "ωB97M(2)": 258.3, "CCSD(T)": 256.9}, "agreement": "The 5 values agree on its sign. They span 45 kJ/mol, or 18% of ωB97M-V's.", "its_parts_kJ_per_mol": {"ωB97M-V electronic energy": 257.1, "spin–orbit shift": -0.1, "PBE0-D3(BJ) zero-point energy": -10.1, "heating to 298 K": 0.2}, "PBE0-D3(BJ)_entropy_at_298_K_J_per_mol_K": 195, "ωB97M-V_Gibbs_energy_at_1_bar_kJ_per_mol": {"298 K": 189, "500 K": 147, "700 K": 107}, "D3(BJ)_dispersion's_part_of_PBE0's_value_kJ_per_mol": 28.4}, "the_broken_bond_in_PBE0-D3(BJ)": {"ligand": "NiPr2", "distances_Å": {"Sn–N": 1.987}, "bond_order": 0.86, "relaxed_force_constant_N_per_m": 281, "ligand's_intrinsic_charge_e": -0.25, "ligand's_Bader_charge_e": -0.4, "electronic_energy_to_part_the_unrelaxed_fragments_kJ_per_mol": 261, "their_relaxation_afterwards_kJ_per_mol": {"the rest": -1, "the ligand": -21}}, "ceilings_on_the_rate": {"method": "A rough ceiling, as no path was searched: the equilibrium constant, times the rate at which the two products would rejoin if every collision of hard spheres 5 Å across did so, and at most kT/h. A barrier to rejoining, a change of spin or the need to line up makes the real rate lower, perhaps by powers of ten. It's the forward rate alone, in the high-pressure limit, so a small molecule at a reactor's pressure can be far slower, and a surface far faster. The rates aren't checked against measurements, and an error of 10 kJ/mol changes one 8-fold at 300 °C. The methods share their entropies, whose error can be tenfold too, and isn't in the spread.", "200 °C": {"log10_of_the_rate_per_s": {"ωB97M-V": -7.2, "PBE0-D3(BJ)": -5.4, "r²SCAN-D4": -3.5, "ωB97M(2)": -8.5, "CCSD(T)": -8.3}, "spread_across_methods_in_powers_of_ten": 5.0, "in_ωB97M-V": {"set_by": "the products' parting", "ΔH_kJ_per_mol": 245, "log10_of_the_prefactor_of_exp(−ΔH/RT)_per_s": 19.8}}, "300 °C": {"log10_of_the_rate_per_s": {"ωB97M-V": -2.5, "PBE0-D3(BJ)": -1.0, "r²SCAN-D4": 0.6, "ωB97M(2)": -3.5, "CCSD(T)": -3.4}, "spread_across_methods_in_powers_of_ten": 4.1, "in_ωB97M-V": {"set_by": "the products' parting", "ΔH_kJ_per_mol": 244, "log10_of_the_prefactor_of_exp(−ΔH/RT)_per_s": 19.8}}, "400 °C": {"log10_of_the_rate_per_s": {"ωB97M-V": 0.9, "PBE0-D3(BJ)": 2.2, "r²SCAN-D4": 3.5, "ωB97M(2)": 0.0, "CCSD(T)": 0.1}, "spread_across_methods_in_powers_of_ten": 3.5, "in_ωB97M-V": {"set_by": "the products' parting", "ΔH_kJ_per_mol": 242, "log10_of_the_prefactor_of_exp(−ΔH/RT)_per_s": 19.7}}}, "species": [{"species": "SnCl3(NiPr2)", "name": "trichloro(diisopropylamido)tin", "formula": "C6H14Cl3NSn", "spin": "singlet", "starts_relaxed": {"by the learned potential": 32, "by DFT, until clearly higher": 3}, "in_PBE0-D3(BJ)": {"bonds_to_the_centre": [{"ligand": "Cl", "count": 1, "distances_Å": {"Sn–Cl": 2.323}, "bond_order": 0.79, "relaxed_force_constant_N_per_m": 215, "ligand's_intrinsic_charge_e": -0.37}, {"ligand": "Cl", "count": 2, "distances_Å": {"Sn–Cl": 2.308}, "bond_order": 0.83, "relaxed_force_constant_N_per_m": 232, "ligand's_intrinsic_charge_e": -0.35}, {"ligand": "NiPr2", "count": 1, "distances_Å": {"Sn–N": 1.987}, "bond_order": 0.86, "relaxed_force_constant_N_per_m": 281, "ligand's_intrinsic_charge_e": -0.25}], "angles_degrees": {"Cl–Sn–Cl": [105, 106, 108], "Cl–Sn–N": [107, 113, 116]}, "centre's_charge_e": {"intrinsic": 1.32, "Bader": 2.08}, "dipole_moment_D": 3.77, "highest_filled_level_eV": -6.91, "orbital_gap_eV": 4.73, "zero_point_energy_kJ_per_mol": 521.0, "entropy_at_298_K_J_per_mol_K": 542, "strongest_harmonic_infrared_bands_[cm⁻¹,km/mol]": [[377, 58], [388, 64], [1222, 74], [3125, 49], [3139, 50]], "atoms_Å": "Sn 0.000 0.000 0.000; Cl -1.252 -0.889 -1.743; Cl -0.440 2.266 -0.020; Cl -0.891 -0.882 1.937; C 1.776 -2.710 -0.229; C 2.594 -1.508 0.219; C 2.909 -1.571 1.706; N 1.970 -0.227 -0.127; C 2.651 0.626 -1.109; C 3.990 1.107 -0.568; C 2.792 -0.023 -2.481; H 0.820 -2.757 0.305; H 1.569 -2.671 -1.300; H 2.301 -3.641 -0.010; H 3.541 -1.539 -0.328; H 1.990 -1.540 2.296; H 3.529 -0.726 2.003; H 3.436 -2.496 1.953; H 2.024 1.517 -1.227; H 4.690 0.280 -0.432; H 3.858 1.606 0.392; H 4.446 1.810 -1.267; H 1.818 -0.312 -2.879; H 3.257 0.669 -3.185; H 3.419 -0.917 -2.436"}}, {"species": "SnCl3", "name": "tin trichloride", "formula": "Cl3Sn", "spin": "doublet", "⟨S²⟩_in_ωB97M-V": 0.755, "starts_relaxed": {"by the learned potential": 16, "by DFT, until clearly higher": 3}, "in_PBE0-D3(BJ)": {"bonds_to_the_centre": [{"ligand": "Cl", "count": 3, "distances_Å": {"Sn–Cl": 2.331}, "bond_order": 0.89, "relaxed_force_constant_N_per_m": 207, "ligand's_intrinsic_charge_e": -0.33}], "angles_degrees": {"Cl–Sn–Cl": [108]}, "centre's_charge_e": {"intrinsic": 1.0, "Bader": 1.58}, "centre's_intrinsic_spin_population": 0.59, "dipole_moment_D": 1.97, "highest_filled_level_eV": -7.72, "orbital_gap_eV": 2.65, "zero_point_energy_kJ_per_mol": 8.3, "entropy_at_298_K_J_per_mol_K": 348, "strongest_harmonic_infrared_bands_[cm⁻¹,km/mol]": [[118, 6], [345, 10], [366, 146]], "atoms_Å": "Sn 0.000 0.000 0.000; Cl -1.473 1.237 1.317; Cl 0.089 1.012 -2.099; Cl 2.119 0.175 0.958"}}, {"species": "NiPr2", "name": "diisopropylaminyl radical", "formula": "C6H14N", "smiles": "CC(C)[N]C(C)C", "spin": "doublet", "⟨S²⟩_in_ωB97M-V": 0.754}], "run_times": ["search over shapes, conformers and spins, with the learned potential OrbMol-v2, 3 runs (4 to 25 atoms): 23 to 239 s each on 4 vCPUs (AMD EPYC).", "PBE0-D3(BJ) relaxations and vibrations, in the DFT code (25 atoms): 495 s on 16 vCPUs (AMD EPYC).", "single points in four functionals, with PBE0's charges and bond orders, in the DFT code (25 atoms): 166 s on 16 vCPUs (AMD EPYC).", "PBE0-D3(BJ) relaxations and vibrations, in the DFT code (4 atoms): 277 s on 4 vCPUs (AMD EPYC).", "single points in four functionals, with PBE0's charges and bond orders, in the DFT code (4 atoms): 46 s on 4 vCPUs (AMD EPYC).", "PBE0-D3(BJ) relaxations and vibrations, in the DFT code (21 atoms): 71 s on 8 vCPUs (AMD EPYC).", "single points in four functionals, with PBE0's charges and bond orders, in the DFT code (21 atoms): 65 s on 8 vCPUs (AMD EPYC).", "PBE0 single points without and with spin–orbit coupling, in the DFT code, 2 runs (21 to 25 atoms): 45 to 93 s each on 8 vCPUs (AMD EPYC).", "CCSD(T) in a triple-zeta basis, and MP2 in a quadruple-zeta one, in the DFT code (25 atoms): 48 s on one H200.", "PBE0 single points without and with spin–orbit coupling, in the DFT code (4 atoms): 43 s on 4 vCPUs (AMD EPYC).", "CCSD(T) in a triple-zeta basis, and MP2 in a quadruple-zeta one, in the DFT code (4 atoms): 57 s on 8 vCPUs (AMD EPYC).", "CCSD(T) in a triple-zeta basis, and MP2 in a quadruple-zeta one, in the DFT code, in which at least one calculation stopped for want of memory (21 atoms): 104 s on 16 vCPUs (AMD EPYC).", "CCSD(T) in a triple-zeta basis, and MP2 in a quadruple-zeta one, in the DFT code (21 atoms): 586 s on 32 vCPUs (AMD EPYC).", "PBE0-D3(BJ) single points of the two unrelaxed fragments, in the DFT code (21 atoms): 10 s on 8 vCPUs (AMD EPYC)."]}